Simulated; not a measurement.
{"formula": "HfOsSi", "space_group": "Ima2", "property": "Mössbauer parameters", "of": {"nucleus": "189Os"}, "method": {"name": "r²SCAN", "program": "dft", "known_error": "These runs use's own PAW data, which differ from the ground state's."}, "notes": ["The parameters are for atoms at rest. Velocities are for the γ ray of 36.2 keV. The coupling is eQVzz, for the ground level's tabulated quadrupole moment Q of +860 mb (Stone, IAEA, INDC(NDS)-0833, 2021). A site's number counts its element's sites in the structure's order.", "The isomer shift is against a source of ¹⁸⁹Ir, from the density at the nucleus by a straight line that is fitted to the measured shifts of 5 sites. So few sites, none of them in an alloy, make the known error itself unsure, and three of them are complex ions, which we calculated in salts of our own choice. We haven't compared this nucleus's calculated couplings with measured ones.", "Spin–orbit coupling is left out, which can move the gradients at and beside Hf and Os. In our tests it moved some heavy elements' by next to nothing, and Bi's in Bi₂Se₃ by over half.", "Where the asymmetry is near 1, the signs and Vzz's axis say little."], "values": {"sites": {"Os1": {"isomer_shift_mm_per_s": -0.02, "quadrupole_coupling_mm_per_s": 13.6, "Vzz_1e21_V_per_m2": 19.1, "asymmetry": 0.17, "Vzz_axis": "at 42° to its shortest bond (to Si)"}, "Os2": {"isomer_shift_mm_per_s": 0.06, "quadrupole_coupling_mm_per_s": 5.02, "Vzz_1e21_V_per_m2": 7.05, "asymmetry": 0.97, "Vzz_axis": "at 41° to its shortest bond (to Si)"}}, "mean_isomer_shift_mm_per_s": 0.03}, "structure": {"cell": {"a": 7.383, "b": 11.429, "c": 6.633}, "sites": [["Hf", "4b", 0.25, 0.0032, 0], ["Hf", "4b", 0.25, 0.2201, 0.3556], ["Hf", "4b", 0.25, 0.6976, 0.8781], ["Os", "4a", 0, 0, 0.3337], ["Os", "8c", 0.0271, 0.6243, 0.2049], ["Si", "4b", 0.25, 0.0252, 0.5888], ["Si", "8c", 0.0063, 0.6674, 0.5789]], "relaxed_in": "r²SCAN", "starting_structure": "a calculated one from the Materials Project"}, "ground_state": {"method": "r²SCAN", "program": "dft", "energy_above_hull_meV_per_atom": 0, "magnetic_order": "none"}, "notes_on_the_results": {"notes": ["By Löwdin's projections in the DFT code, Os1's d orbitals hold 7.13 electrons, and dxy + dx²−y² − (dxz + dyz)/2 − dz² is −0.15, with z along the axis of Vzz; Os2's d orbitals hold 7.13 electrons, and dxy + dx²−y² − (dxz + dyz)/2 − dz² is −0.08, with z along the axis of Vzz. These counts move charge from anions to cations, so they compare only between sites with like neighbours, and to about 0.03 electron. A positive imbalance makes Vzz more positive, but uneven p orbitals, which aren't counted, often outweigh it."]}, "run_times": {"this_property": ["r²SCAN single point with electric field gradients (18 atoms, 720 k-points): 3.5 min on 4 vCPUs (Intel Xeon).", "r²SCAN single point with electric field gradients on a coarser k-mesh as a check (18 atoms, 384 k-points): 2.0 min on 4 vCPUs (Intel Xeon).", "r²SCAN single point (18 atoms, 384 k-points): 49 s on 16 vCPUs (AMD EPYC).", "Together these used 35 vCPU-minutes."]}}